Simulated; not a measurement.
{"formula": "Ge2TeSe", "space_group": "R3m", "property": "point defect", "of": {"defect": "Ge vacancy", "site": ["Ge", "3a", 0, 0, 0.17]}, "method": {"name": "r²SCAN+rVV10 supercell at one k-point, searched from several starting structures in PBEsol, corrected for its size, and set against HSE06's band edges", "program": "VASP 6.6.1, with our DFT code for the band edges and the permittivity, and pydefect 0.10.1 for the correction", "known_error": "This sort of defect wasn't checked systematically, but donors' levels deeper than 0.1 eV were 0.4 eV from measured ones on average, and anion vacancies' 0.6 eV; formation energies were 0.5 eV off for Schottky and Frenkel pairs, nearly all in halides, and a like calculation of neutral oxygen vacancies was 0.8 eV off."}, "notes": ["Charges from +2 to −2 were calculated, in a supercell of 48 atoms whose images lie 11.4 Å apart. There, at one mean-value k-point, away from Γ, VASP relaxed 24 defect structures with PBEsol, and then, with r²SCAN+rVV10, the best at each charge that the defect held. A relaxation stops, often at its first step in the second functional, once it is predicted to gain under 4 meV more in the first or 8 meV in the second, and that gain is counted. One that runs out of steps may have up to 50 meV left. The size correction (after Kumagai and Oba) uses a static permittivity of 16 to 26 by axis. Of two sites it is on the one that is lowest at a charge of −2, by 0.28 eV in PBEsol. Its other charges were started only there, and on another site its levels may differ.", "At a charge of 0 or above, the vacancy's holes can bond the anions around it in many ways. So further starting structures brought those anions together, or moved one towards the empty site. The most promising new structures, if any, were also relaxed in r²SCAN+rVV10, and count where it finds them clearly lower. A still lower one isn't ruled out.", "The remaining notes are on the crystal's structure and ground state.", "With spin–orbit coupling a gap in r²SCAN+rVV10 is usually too narrow, so it needn't be nearer the real one than the gap without."], "caution": "Some of these results are doubtful; see the notes after them.", "structure": {"cell": {"a": 3.941, "c": 23.933}, "sites": [["Ge", "3a", 0, 0, 0], ["Ge", "3a", 0, 0, 0.17], ["Te", "3a", 0, 0, 0.5681], ["Se", "3a", 0, 0, 0.3864]], "relaxed_in": "r²SCAN+rVV10", "starting_structure": "a calculated one from the Alexandria database"}, "values": {"host_band_gap_eV": 0.45, "stable_charges": [0, -1, -2], "transition_levels": [{"charges": "0/-1", "above_valence_band_eV": 0.01, "below_conduction_band_eV": 0.44, "kind": "shallow acceptor"}, {"charges": "-1/-2", "above_valence_band_eV": 0.04, "below_conduction_band_eV": 0.41, "kind": "shallow acceptor"}], "formation_energy_with_fermi_level_at_valence_band_top_eV": {"0": -0.08, "-1": -0.07, "-2": -0.03}, "formation_energy_with_fermi_level_in_mid_gap_eV": -0.48, "growth_for_these_energies": {"favours_the_defect": "most", "chemical_potentials_from_elements_at_0_K_eV": {"Ge": -0.07}, "in_equilibrium_with": ["the phases into which the crystal would decompose, in its place", "solid GeSe from Alexandria", "solid GeSe₂ from the Materials Project"]}, "opposite_growth": {"chemical_potentials_from_elements_at_0_K_eV": {"Ge": 0.0}, "in_equilibrium_with": ["the phases into which the crystal would decompose, in its place", "elemental Ge"], "adds_to_formation_energy_eV": 0.07}}, "ground_state": {"method": "r²SCAN+rVV10", "program": "our DFT code", "energy_above_hull_meV_per_atom": 85, "magnetic_order": "none"}, "notes_on_the_results": {"notes": ["Aligned by the mean electrostatic potential, HSE06's valence-band top lies 0.04 eV below r²SCAN+rVV10's, and its conduction-band bottom 0.15 eV above r²SCAN+rVV10's, whose gap is 0.26 eV with the supercell's settings. These values leave out spin–orbit coupling, which narrows the ground state's gap by 0.14 eV. Unless it is said below, a deep level stays put while those edges move, so its depth changes by that edge's shift.", "The level (0/−1) is shallow: no deeper state of its hole was found by a search that began in PBEsol, and a hydrogen-like model with a calculated band mass of 0.4 free-electron masses binds it by roughly 0.011 eV. The level (−1/−2) is shallow: no deeper state of its hole was found by a search that began in PBEsol, and a hydrogen-like model with a calculated band mass of 0.4 free-electron masses binds it by roughly 0.044 eV.", "At a charge of −2, its 3 nearest Te (at first 2.75 Å away) move about 0.1 Å inwards.", "These energies put the crystal 85 meV per atom above its competing phases of other formulas, so it is taken as level with them, which narrows the chemical potentials' range or fixes them.", "No growth is in equilibrium with so unstable a crystal. Its own atoms' chemical potentials are on average 0.09 eV higher than those that are used, and one element's may be many times that, which would shift the formation energies, but not the levels. When neutral it costs about nothing, so it mixes freely with the host.", "The remaining notes are on the crystal's structure and ground state.", "Another structure of this formula, one from the Materials Project in space group R-3m, whose strongest bonds, judged by their lengths, form a three-dimensional network, lies 11 meV per atom below the crystal.", "In r²SCAN+rVV10, a gap as narrow as this crystal's is often half the real one, or less."]}, "run_times": {"this_property": ["Our DFT code, r²SCAN single point, 2 runs (4 atoms): 5 s (100 k-points) and 7 s (432 k-points) on 4 vCPUs (AMD EPYC).", "Our DFT code, r²SCAN single point with band energies, 6 runs (4 atoms, 256 k-points): from 6 s (bands at 23 k-points) to 10 s (bands at 152 k-points) on 4 vCPUs (AMD EPYC), summing to 45 s.", "Our DFT code, HSE06 single point with band energies (4 atoms, 196 k-points, bands at 6 k-points): 80 s on 16 vCPUs (AMD EPYC).", "Our DFT code, r²SCAN DFPT Γ-point phonons, permittivity and Born charges with their ground state (4 atoms, 256 k-points, 864-point k-mesh for the density and further k-points of its own for the field's response): 37 s on 16 vCPUs (AMD EPYC).", "pydefect, finite-size charge corrections, 18 runs: 2 to 3 s each on 4 vCPUs (AMD EPYC), summing to 44 s.", "Its runs, timed or not, include those on the perfect crystal, and any on an element, but not those behind its hull of competing phases."]}}